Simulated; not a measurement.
{"formula": "C20H19NO4S", "space_group": "P1", "property": "Bader charges", "method": {"name": "r²SCAN+rVV10, with Bader's analysis of the density", "program": "our DFT code", "known_error": "In our tests on over 100 crystals, our DFT code's and VASP's mean charges of an element differed by 0.01 e in the median, and by about 0.3 e at most, in perchlorates, where our DFT code's match a calculation with all the electrons."}, "notes": ["Sites are numbered by element in the order of the structure's list, and are given only where an element's atoms differ by 0.05 e or more.", "A Bader charge is not an oxidation state: in a salt it's usually smaller, and in an alloy it also counts how the atoms share the space.", "Our own script averages the atoms' charges, and gives any maximum of the density on a bond between two like atoms of a non-metal or metalloid to those atoms.", "The remaining notes are on the crystal's structure and ground state.", "In a crystal of molecules, the gap in r²SCAN+rVV10 was typically 35 to 45% narrower than by G₀W₀ in our tests."], "structure": {"cell": {"a": 5.396, "b": 7.996, "c": 10.474, "alpha": 99.94, "beta": 104.63, "gamma": 93.65}, "sites": [["C", "1a", 0, 0, 0], ["C", "1a", -0.0016, 0.171, 0.9581], ["C", "1a", 0.0038, 0.4914, 0.8856], ["C", "1a", 0.0498, 0.0102, 0.1518], ["C", "1a", 0.1447, 0.5199, 0.3109], ["C", "1a", 0.1644, 0.2164, 0.8839], ["C", "1a", 0.1669, 0.3762, 0.848], ["C", "1a", 0.1796, 0.5796, 0.447], ["C", "1a", 0.2253, 0.0754, 0.4498], ["C", "1a", 0.3065, 0.1069, 0.2305], ["C", "1a", 0.3248, 0.5744, 0.2474], ["C", "1a", 0.396, 0.6929, 0.522], ["C", "1a", 0.4231, 0.7531, 0.6673], ["C", "1a", 0.5387, 0.6891, 0.3209], ["C", "1a", 0.5635, 0.2612, 0.5928], ["C", "1a", 0.5763, 0.7471, 0.4581], ["C", "1a", 0.5978, 0.2461, 0.451], ["C", "1a", 0.6744, 0.8517, 0.7527], ["C", "1a", 0.829, 0.2851, 0.9918], ["C", "1a", 0.8331, 0.4446, 0.9565], ["H", "1a", -0.0231, 0.4318, 0.2532], ["H", "1a", 0.0111, 0.6167, 0.86], ["H", "1a", 0.0441, 0.8814, 0.1744], ["H", "1a", 0.041, 0.5408, 0.4984], ["H", "1a", 0.1442, 0.9296, 0.9639], ["H", "1a", 0.295, 0.1273, 0.8571], ["H", "1a", 0.2985, 0.4123, 0.7921], ["H", "1a", 0.2976, 0.5266, 0.1409], ["H", "1a", 0.5118, 0.3861, 0.631], ["H", "1a", 0.6121, 0.3693, 0.4206], ["H", "1a", 0.679, 0.733, 0.2725], ["H", "1a", 0.6892, 0.9784, 0.7268], ["H", "1a", 0.693, 0.2483, 0.0452], ["H", "1a", 0.7306, 0.2325, 0.6655], ["H", "1a", 0.7461, 0.8345, 0.5134], ["H", "1a", 0.7043, 0.5341, 0.9846], ["H", "1a", 0.7617, 0.1789, 0.4376], ["H", "1a", 0.838, 0.7894, 0.7309], ["H", "1a", 0.8966, 0.0684, 0.1888], ["O", "1a", 0.0301, 0.9777, 0.4144], ["O", "1a", 0.2478, 0.7217, 0.7172], ["O", "1a", 0.3489, 0.1353, 0.5803], ["O", "1a", 0.4695, 0.1577, 0.1802], ["N", "1a", 0.3586, 0.1434, 0.3703], ["S", "1a", 0.6834, 0.8739, 0.928]], "relaxed_in": "r²SCAN+rVV10", "starting_structure": "a measured one from the Crystallography Open Database"}, "values": {"mean_charges_e": {"C": 0.23, "H": 0.07, "O": -1.19, "N": -1.28, "S": 0.03}, "charges_of_unlike_sites_e": {"C1": -0.04, "C2": -0.03, "C3": -0.06, "C4": -0.01, "C5": -0.03, "C6": -0.05, "C7": -0.05, "C8": -0.04, "C9": 2.13, "C10": 1.47, "C11": -0.05, "C12": -0.05, "C13": 1.02, "C14": -0.04, "C15": 0.43, "C16": -0.06, "C17": 0.34, "C18": -0.15, "C19": -0.07, "C20": -0.06, "H1": 0.07, "H2": 0.07, "H3": 0.07, "H4": 0.07, "H5": 0.07, "H6": 0.07, "H7": 0.04, "H8": 0.09, "H9": 0.05, "H10": 0.07, "H11": 0.08, "H12": 0.08, "H13": 0.09, "H14": 0.08, "H15": 0.09, "H16": 0.06, "H17": 0.09, "H18": 0.1, "H19": 0.09, "O1": -1.25, "O2": -1.19, "O3": -1.12, "O4": -1.21}, "mean_basin_volumes_Å3": {"C": 9.5, "H": 6.4, "O": 17.2, "N": 11.7, "S": 25.1}}, "ground_state": {"method": "r²SCAN+rVV10", "program": "our DFT code", "energy_above_hull_meV_per_atom": 190, "magnetic_order": "none"}, "notes_on_the_results": {"notes": ["The basins leave out 2% of the cell, where the density is under 0.001 electrons per bohr³."]}, "run_times": {"this_property": ["Our DFT code, r²SCAN+rVV10 single point with Bader charges (45 atoms, 84 k-points): 31 s on 16 vCPUs (AMD EPYC)."]}}